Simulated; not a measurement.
{"formula": "La6Cu2C", "space_group": "P2_1/c", "property": "Bader charges", "method": {"name": "r²SCAN, with Bader's analysis of the density", "program": "our DFT code", "known_error": "In our tests on over 100 crystals, our DFT code's and VASP's mean charges of an element differed by 0.01 e in the median, and by about 0.3 e at most, in perchlorates, where our DFT code's match a calculation with all the electrons."}, "notes": ["Sites are numbered by element in the order of the structure's list, and are given only where an element's atoms differ by 0.05 e or more.", "A Bader charge is not an oxidation state: in a salt it's usually smaller, and in an alloy it also counts how the atoms share the space.", "Our own script averages the atoms' charges, and gives any maximum of the density on a bond between two like atoms of a non-metal or metalloid to those atoms.", "Electrons between the atoms, as in an electride, count as an atom's unless the density has a maximum there."], "values": {"mean_charges_e": {"La": 0.92, "Cu": -1.7, "C": -1.96}, "charges_of_unlike_sites_e": {"La1": 0.87, "La2": 0.95, "La3": 0.94}, "mean_basin_volumes_Å3": {"La": 29.7, "Cu": 30.7, "C": 17.3}, "electrons_outside_the_atoms_per_formula_unit": 0.16}, "structure": {"cell": {"a": 6.831, "b": 7.332, "c": 12.463, "beta": 123.82}, "sites": [["La", "4e", 0.1177, 0.1987, 0.4417], ["La", "4e", 0.2437, 0.6838, 0.4374], ["La", "4e", 0.3647, 0.03, 0.2388], ["Cu", "4e", 0.2022, 0.0903, 0.7512], ["C", "2a", 0, 0, 0]], "relaxed_in": "r²SCAN", "starting_structure": "a calculated one from the Alexandria database"}, "ground_state": {"method": "r²SCAN", "program": "our DFT code", "energy_above_hull_meV_per_atom": 26, "magnetic_order": "none"}, "notes_on_the_results": {"notes": ["The density has maxima away from the nuclei, whose 0.16 electrons per formula unit belong to no atom."]}, "run_times": {"this_property": ["Our DFT code, r²SCAN single point with Bader charges (18 atoms, 180 k-points): 33 s on 16 vCPUs (AMD EPYC)."]}}